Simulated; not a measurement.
{"subject": "InGaZnO₄ with Sc on 11.1% of the Zn sites (1.4×10²¹ cm⁻³)", "series": ["Dopants on 11.1% of the Zn sites of InGaZnO₄ (1.4×10²¹ cm⁻³)", "Sc on Zn in InGaZnO₄"], "host": {"name": "InGaZnO₄", "space_group": "R3m", "conventional_vectors_ang": {"a": [-1.655, 2.867, 0.0], "b": [3.311, 0.0, 0.0], "c": [0.0, 0.0, -25.765]}, "about": "Its lattice was relaxed beforehand in our DFT code, with r²SCAN. It's a crystal with its Ga and Zn in separate layers. Real IGZO has those mixed, and in transistors is mostly amorphous.", "conduction_edge_at": "Γ", "valence_edge_at": "0.33 of the way from Γ to Z"}, "cell": {"about": "One neutral dopant in a periodic cell with the undoped lattice, so the dopants form an ordered array, all of them substitutional, with no pairs, clusters or compensating defects. It doesn't show whether so much can be dissolved, or how much of it would be active in a real sample. In particular, one neutral dopant can't form a negative DX centre by taking another's electron.", "formula": "Zn8In9Ga9O36Sc", "nearest_dopants_apart_ang": 9.9, "vectors_ang": [[-4.966, 8.601, 0.0], [9.932, 0.0, 0.0], [4.966, -0.956, -8.588]]}, "structure": {"method": "r²SCAN in VASP 6.6.1 (our patched build), on a k-mesh of 3×3×3, through Γ, with our own optimiser. PBEsol first relaxed 6 starts with no symmetry in a cell of 63 atoms: the dopant on its site, with its neighbours moved out or in, with a bond broken in either of two ways, and shaken. r²SCAN then relaxed the lowest few there, each with the symmetry that it nearly had, and the best once more with no symmetry and a bond stretched. A form with less symmetry is taken only if it's lower by about 0.03 eV. In r²SCAN, a dopant whose valence differs from the replaced atom's began with a moment, and unless one is given lost it, or was lower without it. A hybrid's own relaxation, which wasn't run, might trap a carrier that this leaves free.", "site": "Zn site, beside 4 O", "point_group": "m", "dopant's_move_ang": 0.07, "bonds_ang": ["O 2.008", "O 2.008", "O 2.008", "O 2.011"], "the_replaced_atom's_bonds_ang": ["O 1.969", "O 1.993", "O 1.993", "O 1.993"], "atoms_near_the_dopant_ang": ["Sc 0.000 0.000 0.000", "O 0.000 1.949 0.483", "O -1.687 -0.980 0.476", "O 1.687 -0.980 0.476", "O 0.000 0.000 -2.011", "O 0.000 -0.003 2.307", "Ga -1.675 -0.975 2.503", "Ga 1.675 -0.975 2.503", "Ga 0.000 1.933 2.514", "Zn -1.684 2.896 -0.077", "Zn 1.684 2.896 -0.077", "Zn 3.352 0.008 -0.066", "Zn -3.352 0.008 -0.066", "Zn 1.671 -2.915 -0.078", "Zn -1.671 -2.915 -0.078", "In -1.666 -0.964 -3.115", "In 1.666 -0.964 -3.115", "In 0.000 1.922 -3.126", "O 3.307 1.908 0.499", "O -3.307 1.908 0.499", "O 0.000 -3.823 0.491", "O 3.295 -0.002 -2.025", "O -3.295 -0.002 -2.025", "O -1.646 2.856 -2.036", "O 1.646 2.856 -2.036", "O 1.657 -2.862 -2.040", "O -1.657 -2.862 -2.040", "O -1.658 -2.868 2.436", "O 1.658 -2.868 2.436", "O -3.307 -0.008 2.444", "O 3.307 -0.008 2.444", "O 1.652 2.862 2.451", "O -1.652 2.862 2.451"], "notes": ["This cell's shape keeps only a mirror of the crystal's symmetry."]}, "lattice_strain": {"method": "r²SCAN in VASP 6.6.1 (our patched build): the doped cell's stress, less the undoped cell's and corrected for the plane waves' cutoff and the forces left on its atoms, over the host's stiffness. This is the strain that would free the cell, to first order, averaged over the dopant's orientations. It includes the free carriers' own effect. The bands below are at the undoped lattice, and the gap's further change is the undoped host's under this strain, in r²SCAN.", "known_error": "Against measured lattices, for 17 dopants in Si, Ge, diamond, GaAs, GaSb and two oxides, the median error in the strain over the dopants' density was 0.25 Å³, or 9%, with every sign right, which passed our check. In those oxides, Nb's in SrTiO₃ was 1% too large, and Sn's in In₂O₃ 37% too small. It has no layered host.", "mean_linear_strain_percent": 0.374, "by_axis_percent": {"across c": 0.346, "along c": 0.429}, "linear_strain_over_the_dopants'_density_ang3": 2.74, "gap's_further_change_eV": -0.045}, "bands": {"method": "Each method is a self-consistent run in VASP 6.6.1 (our patched build) on the structure above, with a Gaussian smearing of 0.08 eV and no spin–orbit coupling. Our own script unfolds its orbitals by projecting them on the host's Bloch states. A doped cell's band edge is where most of the weight of the host's edge state has gone, so the dopant's own states may lie in the gap beyond it. Where the dopant splits degenerate states, an edge or valley is the mean of those that fold onto one k-point of the cell. Changes are from the same cell with no dopant, and an edge's own shift is against the mean potential at the cores of the host's atoms beyond the dopant's neighbours. A share on an atom is that of the weight within all the atoms' spheres. Carriers count as free where over half of their orbital (or 35%, if that gives a whole number of them) lies on the host's few states nearest the edge, or nearly all on its nearest dozen, and the edge itself holds some. Two filled orbitals that share one such state evenly count as one. The plane waves reach 430 eV, with the PAW files Ga_d_GW, In_d_GW, O_GW, Sc_sv and Zn_GW. The undoped host's Fermi surface for that many carriers comes from fine k-meshes of its primitive cell, in the same method, at 0 K, and gives the rigid bands' values. The unfolded band's shift and slope at one pair of k-points then give the values with the dopant, and those with the same carriers in a uniform background in its place. Those points lie away from the array's Bragg planes, on HSE06's surface for the nearest of 0.5, 1, 2 or 3 carriers in the cell. An ordered array also slows an orbital just by mixing in the host's states that it folds nearby, as a random alloy wouldn't. So the slope is divided by that which the same mixture of up to 14 of the nearest would have in the rigid bands. The Fermi level and the edges keep the array's repulsion between those states, except among nearly level ones, whose mean is taken. The optical mass is ne²/ε₀ωp², with ωp unscreened, so a measured plasma edge lies lower by about √ε∞. It has no enhancement by phonons. None of these functionals has the carriers' dynamical screening, which narrows a real doped crystal's gap, and only the hybrid has part of their exchange. The absorption edge is the lowest vertical transition that the carriers don't block, whether or not it's allowed, with no excitons or band tails. The band that holds no carriers is taken to shift as its edge does. The array folds host states near the conduction edge onto each other, and the dopant's self-consistent potential mixes them. The scattering potential is the root-mean-square matrix element between those that first become nearly level, about 1.51 eV from the edge and 0.73 Å⁻¹ apart, times the cell's volume. Where a second band is nearly level at the same wavevector, the mean includes the element with it too, which may be zero by symmetry. In the Born approximation the rate of scattering between them goes as its square. It isn't a mobility, and says nothing of scattering between other states. It's left out where the dopant mixes them strongly with further levels. Levels are from the doped cell's valence edge, and their ranges are over the k-points that were run. The dopant's own are the states with over a quarter of their weight on it, within the energies that were looked at.", "known_error": "The masses missed our check against measured plasma energies: for 10 pairs of host and dopant, HSE06's median error was 32%, and the meta-GGAs' 19 to 34%. In HSE06, Mo in In₂O₃ got no mass, and counts as a miss. P in Ge was within 1%, Sn in In₂O₃ about 10% too light, C in GaAs 45% too heavy, and Nb in SrTiO₃ 65% too light. Two labs' masses for Al in ZnO themselves differ by a factor of 1.8. The rise of the absorption edge, or of the Fermi level over the valence edge, missed our check: for 10 donors in oxides and GaN, HSE06's was always above the measured one, by a median of 0.24 eV, or 82%, and the meta-GGAs' by 0.23 to 0.29 eV. It had the right order in 39 of the 41 pairs of one lab's samples that differ by over 0.05 eV. The gap's narrowing by carriers missed our check: for Si in β-Ga₂O₃ and Zn in GaAs, HSE06 gave only about 12% of that inferred from measurements, and the meta-GGAs about 5%. In our tests on F in ZnO and Al in Si, a cutoff of 620 eV with finer grids moved the meta-GGAs' change of gap, Fermi level and mass by at most 1%. For Al in 54 atoms of Si, a finer k-mesh moved HSE06's by 3%, 1% and under 1%. The array's shape matters. For 147 dopants in two shapes of cell, scaled to one concentration, r²SCAN's change of gap differed by a median of 0.012 eV (28% of it), and for one in ten by over 0.04 eV, or more than its own size. Between two shapes of cell, for 120 donors and acceptors in r²SCAN, the dopant's effect on the Fermi level differed by a median of 0.006 eV (2% of its depth), and for one in ten by over 0.04 eV (9%). Its effect on the mass differed by under 4% of the mass for nine in ten.", "HSE06, a screened hybrid": {"k_mesh": "2×2×2, shifted off Γ", "spin": "It was run without spin.", "outcome": "Each dopant gives 1 free electron to the host's conduction band, or 1.4×10²¹ cm⁻³.", "undoped_gap_eV": 2.995, "gap_change_eV": 0.029, "conduction_edge": {"shift_eV": -0.129, "weight_kept_percent": 99, "on_the_dopant_percent": 0.7}, "valence_edge": {"shift_eV": -0.158, "weight_kept_percent": 72, "on_the_dopant_percent": 0.4}, "free_electrons": {"with_the_dopant": {"fermi_level_above_the_conduction_edge_eV": 1.342, "fermi_level_above_the_valence_edge_eV": 4.366, "absorption_edge's_rise_eV": 1.38, "optical_mass_in_electron_masses": 0.447, "unscreened_plasma_energy_eV": 2.05}, "undoped_in_a_uniform_background": {"gap_change_eV": -0.13, "fermi_level_above_the_conduction_edge_eV": 1.374, "absorption_edge's_rise_eV": 1.253, "optical_mass_in_electron_masses": 0.441, "unscreened_plasma_energy_eV": 2.06}, "undoped_with_rigid_bands": {"fermi_level_above_the_conduction_edge_eV": 1.329, "absorption_edge's_rise_eV": 1.338, "optical_mass_in_electron_masses": 0.453, "optical_mass_by_axis": {"across c": 0.424, "along c": 0.526}, "unscreened_plasma_energy_eV": 2.04, "states_at_the_fermi_level_per_eV_cm3": 2e+21}}, "band_at_the_fermi_surface": {"slope_over_the_undoped_band's": 1.02, "with_only_the_seven_nearest_put_down_to_the_array": 1.01, "with_the_array's_own_slowing": 1.01, "weight_kept_percent": 99, "on_the_dopant_percent": 0.7, "mostly_in_its_shell": "s", "on_the_replaced_atom_when_undoped_percent": 0.9}, "scattering_potential_for_electrons_eV_ang3": 12.0}, "r²SCAN, a meta-GGA": {"k_mesh": "5×5×5, through Γ", "spin": "It was run without spin.", "outcome": "Each dopant gives 1 free electron to the host's conduction band, or 1.4×10²¹ cm⁻³.", "undoped_gap_eV": 1.749, "gap_change_eV": 0.179, "conduction_edge": {"shift_eV": 0.011, "weight_kept_percent": 99, "on_the_dopant_percent": 0.7}, "valence_edge": {"shift_eV": -0.169, "weight_kept_percent": 77, "on_the_dopant_percent": 0.6}, "free_electrons": {"with_the_dopant": {"fermi_level_above_the_conduction_edge_eV": 1.306, "fermi_level_above_the_valence_edge_eV": 3.234, "absorption_edge's_rise_eV": 1.494, "optical_mass_in_electron_masses": 0.469, "unscreened_plasma_energy_eV": 2.0}, "undoped_in_a_uniform_background": {"gap_change_eV": -0.002, "fermi_level_above_the_conduction_edge_eV": 1.344, "absorption_edge's_rise_eV": 1.351, "optical_mass_in_electron_masses": 0.463, "unscreened_plasma_energy_eV": 2.01}, "undoped_with_rigid_bands": {"fermi_level_above_the_conduction_edge_eV": 1.338, "absorption_edge's_rise_eV": 1.346, "optical_mass_in_electron_masses": 0.464, "optical_mass_by_axis": {"across c": 0.444, "along c": 0.512}, "unscreened_plasma_energy_eV": 2.01, "states_at_the_fermi_level_per_eV_cm3": 2.1e+21}}, "band_at_the_fermi_surface": {"slope_over_the_undoped_band's": 0.99, "with_only_the_seven_nearest_put_down_to_the_array": 0.99, "with_the_array's_own_slowing": 0.99, "weight_kept_percent": 99, "on_the_dopant_percent": 0.7, "mostly_in_its_shell": "d", "on_the_replaced_atom_when_undoped_percent": 0.8}, "scattering_potential_for_electrons_eV_ang3": 16.0}, "TASK, a meta-GGA made for band gaps": {"k_mesh": "5×5×5, through Γ", "spin": "It was run without spin.", "outcome": "Each dopant gives 1 free electron to the host's conduction band, or 1.4×10²¹ cm⁻³.", "undoped_gap_eV": 2.672, "gap_change_eV": 0.154, "conduction_edge": {"shift_eV": -0.026, "weight_kept_percent": 99, "on_the_dopant_percent": 0.6}, "valence_edge": {"shift_eV": -0.18, "weight_kept_percent": 79, "on_the_dopant_percent": 0.6}, "free_electrons": {"with_the_dopant": {"fermi_level_above_the_conduction_edge_eV": 1.226, "fermi_level_above_the_valence_edge_eV": 4.051, "absorption_edge's_rise_eV": 1.391, "optical_mass_in_electron_masses": 0.478, "unscreened_plasma_energy_eV": 1.98}, "undoped_in_a_uniform_background": {"gap_change_eV": -0.034, "fermi_level_above_the_conduction_edge_eV": 1.262, "absorption_edge's_rise_eV": 1.239, "optical_mass_in_electron_masses": 0.47, "unscreened_plasma_energy_eV": 2.0}, "undoped_with_rigid_bands": {"fermi_level_above_the_conduction_edge_eV": 1.249, "absorption_edge's_rise_eV": 1.26, "optical_mass_in_electron_masses": 0.474, "optical_mass_by_axis": {"across c": 0.443, "along c": 0.549}, "unscreened_plasma_energy_eV": 1.99, "states_at_the_fermi_level_per_eV_cm3": 2.1e+21}}, "band_at_the_fermi_surface": {"slope_over_the_undoped_band's": 0.99, "with_only_the_seven_nearest_put_down_to_the_array": 0.99, "with_the_array's_own_slowing": 0.99, "weight_kept_percent": 98, "on_the_dopant_percent": 0.7, "mostly_in_its_shell": "d", "on_the_replaced_atom_when_undoped_percent": 0.8}, "scattering_potential_for_electrons_eV_ang3": 18.0, "dopant's_own_levels": [{"shell": "d", "lies": "in the conduction band", "mean_eV": 5.97, "range_eV": [5.78, 6.14], "filled_percent": 0, "on_the_dopant_percent": 69}], "energies_looked_at_eV": [-1.1, 6.3]}, "LAK, a meta-GGA made for gaps and bonding": {"k_mesh": "5×5×5, through Γ", "spin": "It was run without spin.", "outcome": "Each dopant gives 1 free electron to the host's conduction band, or 1.4×10²¹ cm⁻³.", "undoped_gap_eV": 1.981, "gap_change_eV": 0.191, "conduction_edge": {"shift_eV": 0.021, "weight_kept_percent": 99, "on_the_dopant_percent": 0.8}, "valence_edge": {"shift_eV": -0.17, "weight_kept_percent": 78, "on_the_dopant_percent": 0.6}, "free_electrons": {"with_the_dopant": {"fermi_level_above_the_conduction_edge_eV": 1.278, "fermi_level_above_the_valence_edge_eV": 3.45, "absorption_edge's_rise_eV": 1.477, "optical_mass_in_electron_masses": 0.469, "unscreened_plasma_energy_eV": 2.0}, "undoped_in_a_uniform_background": {"gap_change_eV": 0.017, "fermi_level_above_the_conduction_edge_eV": 1.312, "absorption_edge's_rise_eV": 1.337, "optical_mass_in_electron_masses": 0.463, "unscreened_plasma_energy_eV": 2.02}, "undoped_with_rigid_bands": {"fermi_level_above_the_conduction_edge_eV": 1.309, "absorption_edge's_rise_eV": 1.317, "optical_mass_in_electron_masses": 0.464, "optical_mass_by_axis": {"across c": 0.443, "along c": 0.511}, "unscreened_plasma_energy_eV": 2.01, "states_at_the_fermi_level_per_eV_cm3": 2.1e+21}}, "band_at_the_fermi_surface": {"slope_over_the_undoped_band's": 0.99, "with_only_the_seven_nearest_put_down_to_the_array": 0.99, "with_the_array's_own_slowing": 0.99, "weight_kept_percent": 99, "on_the_dopant_percent": 0.7, "mostly_in_its_shell": "s", "on_the_replaced_atom_when_undoped_percent": 0.9}, "scattering_potential_for_electrons_eV_ang3": 14.0}, "agreement": "The methods agree on the number of free carriers. At the undoped lattice the gap widens in HSE06, r²SCAN, TASK and LAK. Against the rigid bands', the optical mass changes by no more than 8% in HSE06, r²SCAN, TASK and LAK."}, "repeat_in_a_second_code": {"method": "This case was drawn to be run in PBEsol in both VASP and Quantum ESPRESSO 7.5 (PseudoDojo's norm-conserving potentials, at 90 Ry), on the same structure and k-points. That tests the programs and potentials, and not the functional or our unfolding, since both take VASP's weights. Nor are these strains predictions, as the atoms aren't at rest in PBEsol.", "gap_change_eV": {"VASP": 0.18, "Quantum ESPRESSO": 0.177, "difference_percent": -2}, "conduction_band's_slope_over_the_undoped_one's": {"VASP": 0.99, "Quantum ESPRESSO": 0.99, "difference_percent": 0}, "scattering_potential_for_electrons_eV_ang3": {"VASP": 17, "Quantum ESPRESSO": 17, "difference_percent": 0}, "linear_strain_over_the_dopants'_density_ang3": {"VASP": 2.45, "Quantum ESPRESSO": 2.38, "difference_percent": -3}}, "run_times": ["PBEsol bands of the doped cell in Quantum ESPRESSO (63 atoms): 1,190 s on 32 vCPUs (Intel Xeon).", "PBEsol bands of the undoped cell in Quantum ESPRESSO (63 atoms): 1,118 s on 32 vCPUs (AMD EPYC)."]}